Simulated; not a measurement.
{"formula": "Sr2NiO3Cl", "space_group": "P4/nmm", "property": "band gap", "method": {"name": "HSE06, without phonons or spin–orbit coupling", "program": "dft", "known_error": "In our tests HSE06 and r²SCAN disagreed on which magnets are half-metals, as on Co₂MnSi and Co₂FeSi, and we have no test of one spin's gap against measurement."}, "notes": ["HSE06 exaggerates a metal's splitting of the spins, and can make a half-metal of one that really has no such gap, or no moments.", "The calculation keeps the crystal's symmetry, so it could miss a gap that needs orbitals or charges to order, or atoms to pair.", "The remaining notes are on the crystal's structure and ground state.", "r²SCAN+U can choose the wrong magnetic order, or give one to a crystal that really has none."], "caution": "The crystal's structure or ground state is in some doubt; see the notes after the results.", "values": {"band_gap_eV": 0.0, "gap_of_one_spin_eV": 2.83, "sizes_of_the_largest_moments_within_atomic_spheres_μB": {"Ni": 1.12, "O": 0.12}}, "structure": {"origin_choice": 2, "cell": {"a": 3.857, "c": 14.491}, "sites": [["Sr", "2c", 0.25, 0.25, 0.0949], ["Sr", "2c", 0.25, 0.25, 0.339], ["Ni", "2c", 0.25, 0.25, 0.7936], ["O", "2c", 0.25, 0.25, 0.9257], ["O", "4f", 0.75, 0.25, 0.2254], ["Cl", "2c", 0.25, 0.25, 0.5789]], "relaxed_in": "r²SCAN+U (U = 2.4 eV on Ni)", "starting_structure": "a calculated one from the Materials Project"}, "ground_state": {"method": "r²SCAN+U", "program": "dft", "energy_above_hull_meV_per_atom": 17, "band_gap_eV": 0.0, "magnetic_order": "ferromagnetic", "kind_of_order_is_decided_in_this_method": false}, "notes_on_the_results": {"notes": ["The valence and conduction bands overlap, by at least 0.40 eV.", "It is a half-metal in HSE06: the minority spin has a gap of 2.83 eV, with the Fermi level about 0.4 eV above the gap's lower edge.", "In r²SCAN+U it is a half-metal too.", "The remaining notes are on the crystal's structure and ground state.", "The magnetic order is undecided, since the lowest states are too close to rank with confidence.", "The Ni ions lie on a symmetry axis and, by a rough count from the net moment, may have their d level partly filled, and no run started from a Jahn–Teller distortion that alternates from ion to ion. So r²SCAN+U could have missed a gap that needs such a distortion, or an order of the orbitals or charges.", "The crystal comes out as a metal with its U, which suits insulators: a U favours moments, and an order of charges or orbitals that would open a gap can be missed."]}, "run_times": {"this_property": ["HSE06 single point with band energies, 2 runs (14 atoms, 98 k-points, bands at 7 k-points, spin-polarised): 4.8 to 5.7 min each on 16 vCPUs (AMD EPYC).", "PBEsol+U single point, 2 runs (14 atoms, 16 k-points, spin-polarised): 8 to 9 s each on 4 vCPUs (AMD EPYC).", "PBEsol+U search for the lowest filling of the orbitals (14 atoms, 16 k-points, spin-polarised, light settings): 4 s on 4 vCPUs (AMD EPYC).", "Together these used 2.8 vCPU-hours."]}}